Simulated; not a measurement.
{"formula": "SrTaF7", "space_group": "P2_1/m", "property": "point defect", "of": {"defect": "interstitial H"}, "method": {"name": "r²SCAN supercell at one k-point, searched from several starting structures in PBEsol, corrected for its size, and set against HSE06's band edges", "program": "VASP 6.6.1, with our DFT code for the band edges and the permittivity, and pydefect 0.10.1 for the correction", "known_error": "Hydrogen's levels were 0.07 eV from measured ones on average in eight semiconductors, though in wide gaps it came out deep where a shallow state is also seen; formation energies were 0.5 eV off for Schottky and Frenkel pairs, nearly all in halides, and a like calculation of neutral oxygen vacancies was 0.8 eV off."}, "notes": ["Charges from +1 to −3 were calculated, in a supercell of 72 atoms whose images lie 9.9 Å apart. There, at one mean-value k-point, away from Γ, VASP relaxed 16 defect structures with PBEsol, and then, with r²SCAN, the best at each charge that the defect held. A relaxation stops, often at its first step in the second functional, once it is predicted to gain under 4 meV more in the first or 8 meV in the second, and that gain is counted. One that runs out of steps may have up to 50 meV left. The size correction (after Kumagai and Oba) uses a static permittivity of 7.7 to 8.6 by axis.", "Only its likeliest places were calculated, so a lower one may have been missed. Only the nearest neighbours are listed, so longer bonds may be left out. HSE06 often makes so wide a gap too narrow, by a few tenths of an eV or, in the widest, by over 2 eV, so levels may lie further from one edge or both than is given, and one just inside the true gap may be missed. The edges' error also passes into the formation energies of charged states, and of those with a shallow or localised carrier.", "The remaining notes are on the crystal's structure and ground state.", "The gap of a halide in r²SCAN is typically 25 to 35% too narrow, by our tests."], "values": {"host_band_gap_eV": 7.85, "stable_charges": [1, -1], "transition_levels": [{"charges": "+1/-1", "above_valence_band_eV": 5.9, "below_conduction_band_eV": 1.95}], "formation_energy_with_fermi_level_at_valence_band_top_eV": {"+1": -3.57, "0": 3.32, "-1": 8.22}, "formation_energy_with_fermi_level_in_mid_gap_eV": 0.35, "growth_for_these_energies": {"favours_the_defect": "most", "chemical_potentials_from_elements_at_0_K_eV": {"H": -0.71}, "in_equilibrium_with": ["H₂ gas at 1000 K and 1 bar"]}}, "structure": {"cell": {"a": 4.875, "b": 7.218, "c": 6.718, "beta": 94.29}, "sites": [["Sr", "2e", 0.031, 0.25, 0.3169], ["Ta", "2e", 0.4644, 0.25, 0.7817], ["F", "2e", 0.1671, 0.25, 0.9542], ["F", "2e", 0.5837, 0.25, 0.5053], ["F", "2e", 0.649, 0.25, 0.0514], ["F", "4f", 0.1923, 0.0758, 0.6412], ["F", "4f", 0.3239, 0.5264, 0.2155]], "relaxed_in": "r²SCAN", "starting_structure": "a calculated one from the Materials Project"}, "ground_state": {"method": "r²SCAN", "program": "our DFT code", "energy_above_hull_meV_per_atom": 0, "magnetic_order": "none"}, "notes_on_the_results": {"notes": ["Aligned by the mean electrostatic potential, HSE06's valence-band top lies 1.09 eV below r²SCAN's, and its conduction-band bottom 0.49 eV above r²SCAN's, whose gap is 6.26 eV with the supercell's settings. These values leave out spin–orbit coupling, which narrows the ground state's gap by 0.04 eV. Unless it is said below, a deep level stays put while those edges move, so its depth changes by that edge's shift.", "The level (+1/−1) takes more than one electron at once (negative U), and there the charge 0 lies 1.00 eV higher.", "At a charge of +1, it has 2 F at 1.13 to 1.19 Å. At a charge of −1, it has 1 Ta at 1.70 Å.", "H₂ is taken as no richer than at 1000 K and 1 bar, and all else is at 0 K. Steam and hydrogen's other gaseous compounds are counted only as solids at 0 K, so in a crystal that hydrogen reduces easily the true formation energy is higher. With the Fermi level less than 3.57 eV above the valence-band top its energy is below zero, so it would form until it had pushed the Fermi level back."]}, "run_times": {"this_property": ["Our DFT code, r²SCAN single point (18 atoms, 40 k-points): 8 s on 4 vCPUs (AMD EPYC).", "Our DFT code, HSE06 single point with band energies (18 atoms, 24 k-points, bands at 2 k-points): 48 s on 16 vCPUs (AMD EPYC).", "Our DFT code, r²SCAN single point with band energies (18 atoms, 72 k-points, bands at 4 k-points): 11 s on 4 vCPUs (AMD EPYC).", "Our DFT code, r²SCAN DFPT Γ-point phonons, permittivity and Born charges with their ground state (18 atoms, 40 k-points, further k-points of its own for the field's response): 30 s on 16 vCPUs (AMD EPYC).", "pydefect, finite-size charge corrections, 16 runs: 2 to 3 s each on 4 vCPUs, summing to 40 s.", "Its runs, timed or not, include those on the perfect crystal, and any on an element, but not those behind its hull of competing phases."]}}